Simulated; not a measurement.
{"material": "amorphous As₃₆Ge₃₂Se₃₂", "family": "selector and phase-change alloys", "design": {"base": "As", "second": "Ge", "second_percent": 32, "third": "Se", "third_percent": 32, "fourth": null, "fourth_percent": 0}, "nominal_atomic_percent": {"As": 36.0, "Ge": 32.0, "Se": 32.0}, "method": "One cell of this glass, which learned potentials quenched from the melt and DFT then relaxed. One cell's values scatter about the glass's. The melts were cooled under a load, which was chosen to bring six trial glasses near their measured densities. So fast a quench leaves more disorder than a real glass has, and the composition may really crystallise or unmix. VASP then calculated the cells in r²SCAN+rVV10 at one k-point, without spin. A cell counts as relaxed if no force is over 0.15 eV/Å. A learned potential proposes how the ions follow a strain or a field, and directions in which it slides are pinned. That can leave one cell's modulus a fifth too high. The moduli are Voigt's averages, an upper bound. Neighbours are counted within 0.4 Å of the sum of their covalent radii but not across four-membered rings, and their means are over the atoms. The mean bond length averages each kind of bond's median. The formation energy is from the elements' crystals and molecules, whose runs had their own cutoff and k-meshes, with no correction. The electrons' responses are plain r²SCAN's. The spectrum is of independent electrons on a finer mesh, with the empty bands raised by HSE06's shift. Tauc's line is fitted where α is 100,000 to 400,000 per cm. The index is at 1550 nm, from that spectrum alone. The index leaves out the defects' absorption, below the Tauc gap or under 0.25 eV in r²SCAN. A nearly gapless cell's index can be a fifth from the others'.", "check_against_measurements": {"summary": "Against measurements on chalcogenide films and glasses, this method's mean error, and its root-mean-square error in a change, were: density 3% low and 4% (32 cases, and 1 with no value); Young's modulus 14% low and 20% (32 cases); index 7% high and 11% (18 cases); dielectric constant κ 4% high and 24% (8 cases, and 2 with no value); Tauc gap 22% low and 29% (27 cases). Over amorphous materials of all sorts, they were 1% high and 2% for 50 bond lengths, and 1% high and 13% for 53 coordination numbers. Between like materials the Tauc gap did no better than predicting no change. There were too few cases to judge dielectric constant κ. No formation energy or thermal conductivity was compared.", "properties": {"density": {"bar": "met", "least_change_taken_as_resolved": "10%"}, "Young's modulus": {"bar": "missed, with an error in a change of 20%, against a bar of 13% and 44% for predicting no change", "least_change_taken_as_resolved": "22%"}, "refractive index": {"bar": "missed, with an error in a change of 11%, against a bar of 3.5% and 22% for predicting no change", "least_change_taken_as_resolved": "13%"}, "mean bond length": {"bar": "missed, with an error in a change of 2.7% among films, against a bar of 2% and 22% for predicting no change", "least_change_taken_as_resolved": "4%"}, "mean coordination number": {"bar": "missed, with an error in a change of 13% (15% among films), against a bar of 10% and 69% for predicting no change", "least_change_taken_as_resolved": "17%"}}, "failed": {"Tauc gap, between like materials": "an error in a change of 29%, against a bar of 9% and 24% for predicting no change"}}, "atoms_in_the_cell": {"As": 36, "Ge": 32, "Se": 32}, "density_g_per_cm3": 4.762, "youngs_modulus_gpa": 26.833, "mean_coordination": 3.02, "mean_bond_length_angstrom": 2.479, "formation_energy_ev_per_atom": -0.032, "static_dielectric_constant": 16.697, "refractive_index": 3.654, "tauc_gap_ev": 0.959, "bulk_modulus_gpa": 19.987, "shear_modulus_gpa": 10.513, "electronic_dielectric_constant": 11.308, "hse06_gap_between_levels_at_gamma_ev": 0.776, "failures": [], "structure_from_the_learned_potential": {"cubic_cell_side_angstrom": 13.807, "positions_angstrom": {"As": [[0.764, 2.993, 10.682], [1.246, 2.691, 13.727], [6.064, 0.582, 11.463], [13.242, 10.883, 4.965], [9.815, 12.211, 5.767], [1.015, 10.624, 8.299], [7.733, 12.376, 2.575], [12.728, 7.649, 9.614], [10.934, 3.045, 9.155], [6.228, 0.468, 7.684], [9.398, 9.585, 3.038], [0.218, 13.076, 1.926], [2.813, 9.27, 7.279], [9.058, 12.619, 8.13], [12.979, 9.493, 7.006], [2.475, 13.515, 9.366], [11.846, 7.005, 1.531], [2.857, 0.871, 13.258], [5.601, 6.168, 11.363], [0.96, 12.258, 6.403], [3.003, 11.029, 5.514], [5.877, 12.919, 5.661], [9.682, 7.831, 11.869], [11.622, 8.583, 3.424], [8.651, 5.881, 12.972], [6.652, 7.243, 13.293], [11.244, 13.392, 8.944], [12.963, 0.214, 11.886], [11.649, 11.081, 9.806], [2.029, 5.123, 10.724], [13.696, 8.355, 11.749], [5.457, 6.062, 1.377], [4.097, 2.098, 11.565], [8.042, 13.618, 4.71], [2.736, 2.118, 9.458], [13.295, 1.037, 0.375]], "Ge": [[2.193, 1.616, 5.872], [5.502, 11.33, 2.625], [12.004, 0.373, 6.576], [6.81, 4.697, 6.26], [2.436, 12.106, 1.325], [11.682, 8.415, 13.248], [0.981, 1.001, 3.537], [9.038, 0.499, 0.376], [4.043, 4.649, 4.001], [11.46, 2.454, 1.613], [4.964, 13.222, 9.544], [13.318, 3.717, 8.669], [4.067, 12.014, 13.199], [3.392, 6.16, 13.76], [0.269, 7.289, 6.455], [5.125, 9.727, 8.01], [11.466, 12.009, 12.137], [11.093, 6.237, 10.686], [1.554, 13.228, 11.643], [0.401, 6.065, 12.315], [4.112, 6.271, 7.809], [0.31, 4.347, 3.532], [6.371, 10.524, 6.004], [4.525, 4.296, 12.637], [0.624, 6.005, 8.697], [1.449, 9.793, 4.076], [9.71, 1.193, 10.969], [10.641, 6.938, 4.985], [8.789, 10.01, 5.452], [8.559, 5.708, 4.401], [4.565, 2.255, 7.031], [9.556, 6.173, 1.394]], "Se": [[10.246, 2.143, 7.055], [5.707, 2.879, 4.851], [8.021, 7.613, 2.699], [2.092, 2.786, 2.22], [5.124, 6.389, 5.5], [9.34, 10.564, 9.405], [12.724, 2.262, 3.953], [5.352, 10.242, 0.531], [5.702, 11.001, 9.942], [9.72, 5.117, 9.103], [9.734, 8.276, 6.768], [6.055, 7.655, 8.61], [3.786, 12.948, 3.128], [5.368, 4.125, 8.454], [2.008, 4.095, 5.471], [9.205, 4.181, 2.598], [10.533, 0.211, 2.161], [0.223, 1.704, 7.484], [11.759, 10.658, 0.275], [3.737, 7.641, 11.897], [1.2, 6.235, 0.787], [1.766, 9.802, 1.769], [9.09, 12.678, 12.362], [7.492, 2.024, 10.2], [2.085, 10.973, 12.037], [5.308, 9.464, 4.115], [12.371, 5.61, 5.942], [1.496, 7.414, 4.399], [12.173, 4.738, 12.287], [5.847, 3.771, 0.752], [9.652, 2.509, 13.164], [6.848, 0.395, 1.283]]}}, "structure_relaxed_by_dft": {"cubic_cell_side_angstrom": 13.808, "positions_angstrom": {"As": [[0.851, 2.995, 10.634], [1.248, 2.638, 13.691], [6.13, 0.592, 11.418], [13.217, 10.819, 4.983], [9.797, 12.237, 5.8], [1.064, 10.492, 8.351], [7.728, 12.368, 2.607], [12.572, 7.678, 9.571], [10.866, 3.036, 9.092], [6.291, 0.481, 7.652], [9.403, 9.59, 3.003], [0.113, 13.078, 1.891], [2.927, 9.204, 7.257], [8.985, 12.626, 8.17], [12.986, 9.446, 7.027], [2.556, 13.527, 9.308], [11.801, 6.964, 1.477], [2.953, 0.847, 13.24], [5.685, 6.364, 11.375], [0.912, 12.183, 6.5], [3.035, 11.062, 5.597], [5.878, 12.94, 5.625], [9.57, 7.834, 11.888], [11.614, 8.561, 3.369], [8.574, 5.844, 12.987], [6.661, 7.314, 13.419], [11.214, 13.398, 8.931], [13.053, 0.201, 11.803], [11.664, 11.062, 9.799], [1.952, 5.212, 10.602], [13.568, 8.368, 11.697], [5.312, 6.134, 1.383], [4.154, 2.093, 11.533], [8.049, 13.658, 4.709], [2.844, 2.149, 9.4], [13.25, 1.021, 0.285]], "Ge": [[2.181, 1.491, 5.873], [5.473, 11.361, 2.638], [11.91, 0.362, 6.51], [6.93, 4.718, 6.403], [2.342, 12.087, 1.338], [11.578, 8.424, 13.253], [0.859, 0.974, 3.537], [9.078, 0.581, 0.462], [4.154, 4.603, 4.061], [11.459, 2.669, 1.592], [5.041, 13.22, 9.483], [13.27, 3.651, 8.652], [3.991, 12.001, 13.213], [3.336, 6.181, 13.617], [0.238, 7.242, 6.463], [5.236, 9.676, 8.011], [11.548, 12.005, 12.13], [10.964, 6.24, 10.65], [1.637, 13.203, 11.584], [0.29, 6.065, 12.225], [4.228, 6.227, 7.964], [0.374, 4.326, 3.531], [6.427, 10.562, 6.008], [4.604, 4.347, 12.561], [0.444, 5.995, 8.704], [1.481, 9.8, 4.129], [9.859, 1.247, 11.057], [10.647, 6.914, 4.961], [8.831, 10.015, 5.45], [8.541, 5.699, 4.436], [4.596, 2.291, 7.046], [9.497, 6.124, 1.413]], "Se": [[10.159, 2.125, 6.99], [5.874, 2.902, 4.905], [7.992, 7.604, 2.727], [2.039, 2.719, 2.208], [5.172, 6.349, 5.601], [9.33, 10.564, 9.452], [12.674, 2.345, 3.997], [5.369, 10.277, 0.529], [5.775, 10.994, 9.946], [9.613, 5.114, 9.048], [9.782, 8.259, 6.763], [6.259, 7.62, 8.598], [3.74, 12.958, 3.1], [5.523, 4.114, 8.56], [2.062, 3.975, 5.491], [9.151, 4.099, 2.629], [10.515, 0.462, 2.308], [0.13, 1.653, 7.461], [11.812, 10.652, 0.293], [3.725, 7.727, 11.807], [1.148, 6.205, 0.677], [1.799, 9.757, 1.798], [9.21, 12.733, 12.459], [7.625, 1.964, 10.174], [2.092, 10.914, 11.964], [5.252, 9.515, 4.152], [12.366, 5.558, 5.919], [1.581, 7.408, 4.495], [12.098, 4.699, 12.199], [5.71, 3.84, 0.805], [9.515, 2.636, 13.268], [6.855, 0.361, 1.268]]}}, "run_times": ["melt and quench on a learned NEP in LAMMPS, and an anneal on PET-MAD-S 1.6, 6 runs (100 atoms): 1,118 to 1,143 s each on 4 vCPUs (AMD EPYC).", "r²SCAN+rVV10 relaxation in VASP, 6 runs (100 atoms): 440 to 1,942 s each on 16 vCPUs (AMD EPYC, Intel Xeon).", "r²SCAN response to a field in VASP, 4 runs (100 atoms): 1,127 to 3,654 s each on 16 vCPUs (AMD EPYC, Intel Xeon).", "r²SCAN+rVV10 force constants in VASP, 4 runs (100 atoms): 483 to 1,211 s each on 16 vCPUs (AMD EPYC).", "r²SCAN+rVV10 elastic constants in VASP, 6 runs (100 atoms): 707 to 1,396 s each on 16 vCPUs (AMD EPYC, Intel Xeon).", "HSE06 levels in VASP, 4 runs (100 atoms): 128 to 197 s each on 16 vCPUs (AMD EPYC).", "r²SCAN optical spectrum in VASP, 4 runs (100 atoms): 329 to 704 s each on 16 vCPUs (AMD EPYC, Intel Xeon)."]}